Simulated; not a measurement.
{"formula": "LaFeO3", "space_group": "Pnma", "property": "Raman spectrum", "method": {"name": "harmonic modes at Γ, from force constants by displacements in r²SCAN+U, and Raman tensors by perturbation theory in PBEsol, with Placzek's formula for a powder's areas at 532 nm and 300 K, off resonance", "program": "The DFT code, with our own scripts for the modes, their symmetries and their areas", "known_error": "In our tests on 11 magnets with a gap, ten of them with a U, half of 62 measured Raman lines were met within 1.2%, and nine in ten within 3.8%."}, "notes": ["Strongest means of largest area. Widths aren't calculated, and a narrow line may stand taller.", "At third order the DFT code takes a magnet only in a GGA without a U, whose gap is usually far too narrow, and the response may then be several times too large. So the lines' areas, the permittivity and any longitudinal frequency are unsettled, and nothing that rests on them counts as a value.", "Only a few kinds of bond are examined in naming a mode's motion, so it may also stretch others.", "Scattering by magnons is left out.", "The remaining notes are on the crystal's structure and ground state.", "In our tests on oxides, the gap in r²SCAN with a U missed measured ones by 0.5 eV on average, and was about as often too wide as too narrow.", "r²SCAN+U can choose the wrong magnetic order, or give one to a crystal that really has none."], "caution": "Some of these results are doubtful; see the notes after them.", "structure": {"cell": {"a": 5.588, "b": 7.869, "c": 5.557}, "sites": [["La", "4c", 0.0328, 0.25, 0.4928], ["Fe", "4a", 0, 0, 0], ["O", "4c", 0.4838, 0.25, 0.5769], ["O", "8d", 0.2154, 0.541, 0.716]], "relaxed_in": "r²SCAN+U (U = 2.5 eV on Fe)", "starting_structure": "a measured one from the Crystallography Open Database"}, "values": {"lines_allowed_by_symmetry": 24, "strongest_line_cm-1": null, "strongest_line_percent_of_area": null, "strongest_line_efficiency_1e-9_per_cm_per_sr": null, "total_efficiency_1e-9_per_cm_per_sr": null, "lines": [{"frequency_cm-1": 85, "symmetry": "Ag", "area_percent_of_strongest": null, "kinetic_energy_and_motion": "La 87%"}, {"frequency_cm-1": 103, "symmetry": "B2g", "area_percent_of_strongest": null, "kinetic_energy_and_motion": "La 97%"}, {"frequency_cm-1": 129, "symmetry": "Ag", "area_percent_of_strongest": null, "kinetic_energy_and_motion": "La 66%, O 34%"}, {"frequency_cm-1": 136, "symmetry": "B3g", "area_percent_of_strongest": null, "kinetic_energy_and_motion": "La 98%"}, {"frequency_cm-1": 140, "symmetry": "B2g", "area_percent_of_strongest": null, "kinetic_energy_and_motion": "La 99%"}, {"frequency_cm-1": 142, "symmetry": "B1g", "area_percent_of_strongest": null, "kinetic_energy_and_motion": "O 85%, La 15%"}, {"frequency_cm-1": 168, "symmetry": "B2g", "area_percent_of_strongest": null, "kinetic_energy_and_motion": "O 98%"}, {"frequency_cm-1": 171, "symmetry": "B1g", "area_percent_of_strongest": null, "kinetic_energy_and_motion": "La 75%, O 25%"}, {"frequency_cm-1": 181, "symmetry": "Ag", "area_percent_of_strongest": null, "kinetic_energy_and_motion": "O 55%, La 45%"}, {"frequency_cm-1": 273, "symmetry": "Ag", "area_percent_of_strongest": null, "kinetic_energy_and_motion": "O 100%"}, {"frequency_cm-1": 303, "symmetry": "Ag", "area_percent_of_strongest": null, "kinetic_energy_and_motion": "O 99%"}, {"frequency_cm-1": 307, "symmetry": "B3g", "area_percent_of_strongest": null, "kinetic_energy_and_motion": "O 98%"}, {"frequency_cm-1": 329, "symmetry": "B1g", "area_percent_of_strongest": null, "kinetic_energy_and_motion": "O 93%"}, {"frequency_cm-1": 335, "symmetry": "B2g", "area_percent_of_strongest": null, "kinetic_energy_and_motion": "O 99%"}, {"frequency_cm-1": 406, "symmetry": "B2g", "area_percent_of_strongest": null, "kinetic_energy_and_motion": "O 99%"}, {"frequency_cm-1": 416, "symmetry": "B3g", "area_percent_of_strongest": null, "kinetic_energy_and_motion": "O 100%"}, {"frequency_cm-1": 421, "symmetry": "Ag", "area_percent_of_strongest": null, "kinetic_energy_and_motion": "O 100%; stretches Fe–O"}, {"frequency_cm-1": 426, "symmetry": "B3g", "area_percent_of_strongest": null, "kinetic_energy_and_motion": "O 100%; stretches Fe–O"}, {"frequency_cm-1": 428, "symmetry": "B1g", "area_percent_of_strongest": null, "kinetic_energy_and_motion": "O 100%; stretches Fe–O"}, {"frequency_cm-1": 438, "symmetry": "Ag", "area_percent_of_strongest": null, "kinetic_energy_and_motion": "O 100%; stretches Fe–O"}, {"frequency_cm-1": 492, "symmetry": "B2g", "area_percent_of_strongest": null, "kinetic_energy_and_motion": "O 100%"}, {"frequency_cm-1": 593, "symmetry": "B1g", "area_percent_of_strongest": null, "kinetic_energy_and_motion": "O 98%; stretches Fe–O"}, {"frequency_cm-1": 638, "symmetry": "B2g", "area_percent_of_strongest": null, "kinetic_energy_and_motion": "O 100%; stretches Fe–O"}, {"frequency_cm-1": 666, "symmetry": "B3g", "area_percent_of_strongest": null, "kinetic_energy_and_motion": "O 100%; stretches Fe–O"}], "optical_modes_by_where_symmetry_allows_them": {"Raman": "7Ag + 5B1g + 7B2g + 5B3g", "infrared": "9B1u + 7B2u + 9B3u", "neither Raman nor infrared": "8Au"}, "mean_electronic_permittivity_in_PBEsol": null}, "measured": ["The measured highest Raman-active phonon that isn't an LO mode is 642 cm⁻¹, at 80 K, by Raman scattering, on a powder (Weber et al., arXiv:1609.07987, 2016).", "A measured frequency includes anharmonicity, which a harmonic one leaves out, and a mode that the measurement doesn't see can lie higher."], "ground_state": {"method": "r²SCAN+U", "program": "dft", "energy_above_hull_meV_per_atom": 0, "magnetic_order": "antiferromagnetic"}, "notes_on_the_results": {"notes": ["By the unsettled areas, the line of largest area, at 181 cm⁻¹ and of symmetry Ag, has an efficiency of 1254 × 10⁻⁹ per cm and steradian, and 24% of the area of all the lines. Together, they have 5298 × 10⁻⁹ per cm and steradian.", "In the vibration at 181 cm⁻¹, with the largest move of an atom taken as 0.1 Å, the first-order changes of length include −0.07 to +0.08 Å for La–O (2.41 to 2.80 Å long, and changing most at 2.41).", "For the three strongest lines by the unsettled areas, the sites with at least 15% of the kinetic energy are: O2 (50%) and La (45%) in the Ag line at 181 cm⁻¹; O2 (97%) in the B2g line at 638 cm⁻¹; O1 (94%) in the Ag line at 273 cm⁻¹. An element's sites are numbered in the structure's order.", "With a least direct gap of only 0.60 eV in PBEsol, the Raman strengths are rough, and in our test a gap of 1.2 eV gave ZnO the wrong strongest line. They grow fast as a gap narrows, so any error in the gap shows in them, and a laser of 2.33 eV that is near the real gap, or above it, gives other strengths, by resonance.", "A separate calculation of its harmonic spectrum, by frozen waves, found no imaginary mode at its own wavevectors."]}, "run_times": {"this_property": ["r²SCAN+U finite-difference Γ-point phonons with their ground state (20 atoms, 72 k-points, spin-polarised): 10 min on 16 vCPUs (AMD EPYC).", "PBEsol single point (20 atoms, 36 k-points, spin-polarised): 14 s on 4 vCPUs (AMD EPYC).", "PBEsol single point (20 atoms, 150 k-points, spin-polarised): 14 s on 16 vCPUs (AMD EPYC).", "PBEsol DFPT Raman tensors and χ⁽²⁾ with their ground state (20 atoms, 48 k-points, 800-point k-mesh for the field's response in a reduced basis, spin-polarised): 2.1 h on 32 vCPUs (Intel Xeon).", "PBEsol single point with band energies, 2 runs (20 atoms, 150 k-points, spin-polarised): 14 s (bands at 6 k-points) and 29 s (bands at 179 k-points) on 16 vCPUs (AMD EPYC).", "Together these used 69 vCPU-hours."]}}